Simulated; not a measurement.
{"material": "amorphous Si₀.₉Zr₀.₁O₂ on 4H-SiC", "family": "amorphous insulators on GaN and silicon carbide", "design": {"channel": "4H-SiC", "host": "Si", "guest": "Zr", "share": 0.1, "nitrogen": 0}, "what": "one cell of amorphous Si₀.₉Zr₀.₁O₂", "formula": "Zr4O76Si34", "method": "Quenched from the melt with the learned potential PET-MAD, which also gave the vibrations, and relaxed with its cell in r²SCAN (our DFT code). The gap with vibrations is from one snapshot, so its difference from the gap at rest is noisy. A gap is at Γ. It passes over one filled level for every 20 anions, and up to as many empty ones that are spread over fewer than ten atoms. The optical permittivity is from r²SCAN in VASP.", "check_against_measurements": {"summary": "Barriers for holes were compared with 18 photoemission values from three groups, mostly of simple oxides on GaN. A change of insulator within one group's values was 0.63 eV off, against 1.03 eV for predicting no change, but among the metal oxides alone it was hardly better than predicting no change. Barriers for electrons failed the same check (1.6 eV off, no better than no change), and oxynitrides, the interface's own dipole and the other properties are unchecked.", "properties": {"barrier for holes": {"bar": "missed, with an error in a change of 0.63 eV, where 0.5 was allowed and predicting no change gives 1.03", "least_change_taken_as_resolved": "0.65 eV"}}, "failed": {"barrier for electrons": "an error in a change of 1.63 eV, against a bar of 0.50 and 1.60 for predicting no change"}}, "known_limit": "Against 12 measured cases on GaN and SiC, ten of this method's conduction edges were within about 0.8 eV, as often high as low. MgO's was about 3 eV too low, and that of an oxide of Al and Ti 1.5 eV too high. So a change in the barrier for electrons between insulators was no better than predicting none.", "caveats": ["By our own rule, a cell is partly crystallised if its cations' strongest Bragg peak is over half a perfect crystal's. Glassy ones have 0.15 to 0.4 of it, and some lie between.", "The hybrid's gaps of these glasses can miss those of real films by about 2 eV either way. Silica's is 9.9 eV against a measured 8.9 (Afanas'ev and Stesmans, 2000), and MgO's barriers on GaN are 2.3 eV for holes and 0.1 for electrons, against a measured 1.2 and 2.8 (Supardan and colleagues, 2019)."], "quench_ps": 13.8, "partly_crystallised": false, "density_g_cm3": 2.399, "optical_permittivity_zz": 2.25, "gap_ev": {"r2scan": 5.385, "hse06": 6.575, "dielectric_dependent_pbe0": 9.418, "dielectric_dependent_pbe0_with_vibrations": 9.507}, "cations": {"Si": {"anions_around": 3.971, "median_bond_angstrom": 1.62}, "Zr": {"anions_around": 5.25, "median_bond_angstrom": 2.028}}, "largest_force_left_ev_angstrom": 0.041, "structure_from_learned_potential": {"lattice_angstrom": [[12.003, 0.0, 0.0], [0.0, 12.003, 0.0], [0.0, 0.0, 12.003]], "sites_fractional": [["O", 0.3313, 0.945, 0.5725], ["O", 0.7971, 0.755, 0.0756], ["O", 0.1368, 0.0225, 0.0527], ["Si", 0.4914, 0.2008, 0.4706], ["O", 0.6151, 0.3768, 0.9014], ["Zr", 0.4935, 0.9576, 0.0887], ["Si", 0.7441, 0.3554, 0.8685], ["O", 0.2799, 0.772, 0.2945], ["O", 0.6201, 0.0497, 0.1416], ["O", 0.5147, 0.3555, 0.7071], ["O", 0.1336, 0.2894, 0.458], ["O", 0.8673, 0.0696, 0.7972], ["O", 0.2666, 0.1821, 0.9878], ["O", 0.0411, 0.4809, 0.3157], ["O", 0.375, 0.1674, 0.3908], ["Si", 0.9203, 0.5402, 0.059], ["Si", 0.3594, 0.135, 0.9006], ["Zr", 0.3147, 0.7283, 0.9761], ["O", 0.0867, 0.6892, 0.3407], ["Si", 0.4977, 0.3519, 0.8404], ["O", 0.9541, 0.5833, 0.9347], ["Si", 0.3364, 0.9843, 0.7072], ["Si", 0.7361, 0.0748, 0.0754], ["Si", 0.9091, 0.5455, 0.8119], ["O", 0.2648, 0.4349, 0.0347], ["O", 0.6059, 0.9616, 0.5384], ["O", 0.4187, 0.0327, 0.9659], ["O", 0.6082, 0.5088, 0.5805], ["Si", 0.581, 0.7591, 0.9262], ["O", 0.9579, 0.2737, 0.2703], ["O", 0.798, 0.0149, 0.3713], ["O", 0.4908, 0.3334, 0.4927], ["Si", 0.2817, 0.4685, 0.9048], ["O", 0.7938, 0.1668, 0.1556], ["O", 0.3195, 0.0733, 0.1764], ["O", 0.747, 0.2517, 0.7821], ["Si", 0.3688, 0.6271, 0.5542], ["O", 0.9993, 0.848, 0.0637], ["Si", 0.2583, 0.8327, 0.6079], ["O", 0.1449, 0.0912, 0.5618], ["O", 0.9615, 0.1578, 0.5406], ["Si", 0.6187, 0.6405, 0.5461], ["O", 0.8321, 0.8617, 0.7517], ["O", 0.0214, 0.936, 0.8685], ["O", 0.949, 0.6175, 0.1671], ["Si", 0.2581, 0.5049, 0.1496], ["Si", 0.6191, 0.7087, 0.3103], ["Si", 0.9162, 0.9717, 0.3249], ["Si", 0.7167, 0.6471, 0.0899], ["O", 0.4703, 0.9683, 0.7265], ["O", 0.1949, 0.8349, 0.9673], ["O", 0.6585, 0.0645, 0.7281], ["Si", 0.5594, 0.0306, 0.6443], ["O", 0.4895, 0.1369, 0.5902], ["Si", 0.9505, 0.3093, 0.9952], ["Si", 0.0544, 0.5937, 0.249], ["O", 0.6774, 0.6354, 0.2157], ["O", 0.6689, 0.7447, 0.8272], ["O", 0.9929, 0.9576, 0.6511], ["O", 0.2412, 0.8865, 0.7341], ["O", 0.2554, 0.5997, 0.8987], ["O", 0.6658, 0.6519, 0.422], ["O", 0.4508, 0.7523, 0.8898], ["O", 0.8179, 0.3181, 0.9743], ["Si", 0.9297, 0.9536, 0.7702], ["Si", 0.9259, 0.1762, 0.1873], ["O", 0.4497, 0.2308, 0.8745], ["O", 0.0107, 0.4826, 0.7479], ["O", 0.0914, 0.2883, 0.6728], ["O", 0.0162, 0.307, 0.8784], ["O", 0.9997, 0.9601, 0.4316], ["Zr", 0.6382, 0.9912, 0.3785], ["O", 0.895, 0.8578, 0.2533], ["Si", 0.3808, 0.721, 0.221], ["O", 0.4693, 0.9818, 0.2901], ["Si", 0.7443, 0.1208, 0.8147], ["O", 0.4842, 0.69, 0.2973], ["O", 0.4904, 0.6851, 0.54], ["Zr", 0.1126, 0.3325, 0.3011], ["O", 0.5952, 0.8745, 0.9942], ["O", 0.2848, 0.6244, 0.4468], ["O", 0.9705, 0.0586, 0.2372], ["O", 0.9806, 0.419, 0.0704], ["O", 0.8675, 0.6546, 0.7476], ["Si", 0.0868, 0.914, 0.9857], ["O", 0.3076, 0.7107, 0.6405], ["O", 0.8172, 0.9674, 0.0728], ["Si", 0.209, 0.1274, 0.0978], ["O", 0.7091, 0.1076, 0.946], ["Si", 0.5023, 0.4243, 0.5934], ["O", 0.3896, 0.5007, 0.5953], ["O", 0.3512, 0.6128, 0.1372], ["O", 0.2048, 0.3991, 0.8202], ["O", 0.6411, 0.8398, 0.303], ["O", 0.9801, 0.1978, 0.0625], ["Si", 0.8764, 0.855, 0.1183], ["Si", 0.0857, 0.2177, 0.5589], ["Si", 0.3823, 0.0791, 0.2933], ["Si", 0.0801, 0.3699, 0.778], ["O", 0.801, 0.4644, 0.815], ["Si", 0.0202, 0.0326, 0.5437], ["O", 0.1514, 0.588, 0.1534], ["O", 0.3036, 0.0912, 0.7838], ["O", 0.607, 0.6577, 0.0123], ["O", 0.4, 0.8109, 0.1201], ["O", 0.7016, 0.714, 0.6224], ["O", 0.7851, 0.536, 0.0573], ["O", 0.1798, 0.8093, 0.499], ["Si", 0.7678, 0.7445, 0.7366], ["O", 0.1635, 0.2119, 0.1876], ["O", 0.4112, 0.4481, 0.8751], ["Si", 0.2039, 0.7227, 0.3968], ["O", 0.5883, 0.154, 0.3934], ["O", 0.2578, 0.4223, 0.2518]]}, "structure_after_r2scan": {"lattice_angstrom": [[12.42, -0.087, -0.264], [-0.087, 12.182, -0.157], [-0.264, -0.157, 11.609]], "sites_fractional": [["O", 0.3264, 0.9425, 0.5838], ["O", 0.801, 0.7459, 0.0763], ["O", 0.1237, 0.026, 0.049], ["Si", 0.4981, 0.1954, 0.4711], ["O", 0.6121, 0.375, 0.9064], ["Zr", 0.5053, 0.9397, 0.0977], ["Si", 0.7345, 0.3519, 0.8684], ["O", 0.2735, 0.7824, 0.2883], ["O", 0.6321, 0.0354, 0.1561], ["O", 0.5103, 0.3614, 0.7088], ["O", 0.145, 0.2928, 0.4638], ["O", 0.8626, 0.0656, 0.81], ["O", 0.2751, 0.1689, 0.9986], ["O", 0.0475, 0.4814, 0.3264], ["O", 0.3815, 0.154, 0.3981], ["Si", 0.9094, 0.5341, 0.0742], ["Si", 0.3714, 0.133, 0.9173], ["Zr", 0.3135, 0.7639, 0.9208], ["O", 0.0919, 0.6907, 0.3461], ["Si", 0.4929, 0.3537, 0.8458], ["O", 0.934, 0.5705, 0.9445], ["Si", 0.3586, 0.9777, 0.7187], ["Si", 0.7384, 0.064, 0.0818], ["Si", 0.8891, 0.5412, 0.8138], ["O", 0.2657, 0.4435, 0.0375], ["O", 0.6037, 0.9602, 0.5216], ["O", 0.435, 0.0341, 0.9833], ["O", 0.6042, 0.5063, 0.5685], ["Si", 0.5903, 0.759, 0.9066], ["O", 0.9626, 0.27, 0.2787], ["O", 0.8064, 0.018, 0.3761], ["O", 0.4925, 0.3265, 0.4896], ["Si", 0.2833, 0.4799, 0.908], ["O", 0.7965, 0.1595, 0.162], ["O", 0.2924, 0.0598, 0.1921], ["O", 0.7343, 0.2422, 0.7857], ["Si", 0.3769, 0.6236, 0.5461], ["O", 0.9944, 0.8471, 0.0679], ["Si", 0.2741, 0.8227, 0.6169], ["O", 0.1457, 0.1033, 0.5746], ["O", 0.9702, 0.1667, 0.5312], ["Si", 0.616, 0.6348, 0.5311], ["O", 0.8414, 0.8595, 0.7239], ["O", 0.012, 0.928, 0.8676], ["O", 0.9523, 0.6166, 0.1776], ["Si", 0.2581, 0.5064, 0.1615], ["Si", 0.606, 0.7227, 0.2944], ["Si", 0.919, 0.9743, 0.3279], ["Si", 0.7136, 0.6452, 0.076], ["O", 0.487, 0.9638, 0.7241], ["O", 0.181, 0.8359, 0.9676], ["O", 0.6702, 0.0504, 0.7218], ["Si", 0.5684, 0.0245, 0.6365], ["O", 0.5026, 0.1341, 0.5941], ["Si", 0.9444, 0.3127, 0.0004], ["Si", 0.0592, 0.5902, 0.256], ["O", 0.6363, 0.6535, 0.1817], ["O", 0.67, 0.7848, 0.8057], ["O", 0.9927, 0.979, 0.6559], ["O", 0.2826, 0.8672, 0.7589], ["O", 0.2744, 0.6127, 0.902], ["O", 0.6489, 0.6494, 0.4], ["O", 0.4644, 0.7554, 0.868], ["O", 0.8157, 0.322, 0.9746], ["Si", 0.9248, 0.9568, 0.7672], ["Si", 0.9262, 0.1743, 0.1902], ["O", 0.4488, 0.2343, 0.8857], ["O", 0.9899, 0.4866, 0.7483], ["O", 0.0837, 0.3008, 0.6782], ["O", 0.0138, 0.3216, 0.887], ["O", 0.0077, 0.9649, 0.4342], ["Zr", 0.6499, 0.0006, 0.3634], ["O", 0.8945, 0.8583, 0.2587], ["Si", 0.369, 0.728, 0.2127], ["O", 0.4682, 0.9813, 0.2793], ["Si", 0.7429, 0.1142, 0.8197], ["O", 0.4762, 0.7347, 0.2941], ["O", 0.4939, 0.6817, 0.536], ["Zr", 0.1139, 0.3349, 0.3034], ["O", 0.6009, 0.8542, 0.0079], ["O", 0.2927, 0.6305, 0.4354], ["O", 0.9689, 0.0571, 0.2363], ["O", 0.9702, 0.417, 0.089], ["O", 0.8483, 0.6541, 0.761], ["Si", 0.0776, 0.9111, 0.9891], ["O", 0.3234, 0.7032, 0.643], ["O", 0.8145, 0.9581, 0.0712], ["Si", 0.2023, 0.123, 0.102], ["O", 0.7033, 0.0989, 0.951], ["Si", 0.5023, 0.4232, 0.5881], ["O", 0.394, 0.4981, 0.5821], ["O", 0.3531, 0.6016, 0.1709], ["O", 0.19, 0.4275, 0.8221], ["O", 0.6485, 0.8474, 0.2911], ["O", 0.9687, 0.1984, 0.0605], ["Si", 0.8756, 0.85, 0.1192], ["Si", 0.0895, 0.227, 0.5623], ["Si", 0.3765, 0.0668, 0.2959], ["Si", 0.0692, 0.3857, 0.7837], ["O", 0.7862, 0.4566, 0.8068], ["Si", 0.0256, 0.0453, 0.5465], ["O", 0.1511, 0.5818, 0.1606], ["O", 0.3215, 0.0809, 0.7938], ["O", 0.6351, 0.6457, 0.9607], ["O", 0.3854, 0.8031, 0.0964], ["O", 0.7048, 0.7058, 0.6066], ["O", 0.7789, 0.5313, 0.0799], ["O", 0.1892, 0.8032, 0.509], ["Si", 0.7667, 0.7504, 0.7248], ["O", 0.1574, 0.2163, 0.1817], ["O", 0.4037, 0.4439, 0.8754], ["Si", 0.2098, 0.727, 0.3934], ["O", 0.5902, 0.1541, 0.3902], ["O", 0.2528, 0.4182, 0.2589]]}, "run_times": ["r²SCAN and HSE06 on the channel's crystal in our DFT code (8 atoms): 8 s on 16 vCPUs (Intel Xeon).", "melt, quench and vibrations of the glass with PET-MAD, 6 runs (114 atoms): 2,374 to 2,482 s each on 4 vCPUs (AMD EPYC).", "r²SCAN relaxation of the glass in our DFT code, 6 runs (114 atoms): 124 to 277 s each on 16 vCPUs (AMD EPYC, Intel Xeon).", "levels of the glass in our DFT code, once with HSE06 and twice with dielectric-dependent PBE0, 6 runs (114 atoms): 188 to 464 s each on 16 vCPUs (AMD EPYC, Intel Xeon).", "melt and quench of the insulator on the channel with PET-MAD, 10 runs (288 atoms): 868 to 1,802 s each on 16 vCPUs (AMD EPYC, Intel Xeon).", "r²SCAN relaxation of the stack in our DFT code, 10 runs (384 atoms): 182 to 245 s each on 16 vCPUs (AMD EPYC)."]}